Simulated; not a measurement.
{"formula": "BiSbTeO6", "space_group": "P-31c", "property": "effective masses", "method": {"name": "r²SCAN without spin–orbit coupling or phonons, as the bare bands' conductivity masses, averaged over each edge's carriers at 300 K", "program": "The DFT code and BoltzTraP2 26.3.1", "known_error": "Without spin–orbit coupling, masses in compounds of Tl, Pb, Bi, Po or At can be far off, and in our tests on two lead chalcogenides were about four times the measured ones or more."}, "notes": ["A carrier's mass is the harmonic mean over directions.", "The distance to the next band is the least at one k-point, among the states within 0.1 eV of the edge.", "Spin–orbit coupling on its heavy atoms can change the masses markedly.", "Coordinates of k are in the reciprocal axes of the conventional cell.", "The remaining notes are on the crystal's structure and ground state.", "The gap in r²SCAN is typically 20 to 30% too narrow, by our tests.", "With spin–orbit coupling a gap in r²SCAN is usually too narrow, so it needn't be nearer the real one than the gap without."], "caution": "Some of these results are doubtful; see the notes after them.", "structure": {"cell": {"a": 5.536, "c": 9.78}, "sites": [["Bi", "2b", 0, 0, 0], ["Sb", "2c", "1/3", "2/3", 0.25], ["Te", "2d", "2/3", "1/3", 0.25], ["O", "12i", 0.0256, 0.3723, 0.1377]], "relaxed_in": "r²SCAN", "starting_structure": "a calculated one from the Alexandria database"}, "values": {"electron_mass_mₑ": 0.51, "electron_masses_by_direction_mₑ": {"in the ab plane": 0.42, "along c": 0.88}, "electron_density_of_states_mass_mₑ": 0.52, "effective_density_of_conduction_states_at_300_K_per_cm3": 9.4e+18, "conduction_bottom_at": "Γ", "distance_to_the_next_conduction_band_eV": 0.65, "hole_mass_mₑ": 1.2, "hole_masses_by_direction_mₑ": {"in the ab plane": 1.6, "along c": 0.84}, "hole_density_of_states_mass_mₑ": 1.3, "effective_density_of_valence_states_at_300_K_per_cm3": 3.5e+19, "valence_top_at": "Γ", "distance_to_the_next_valence_band_eV": 0.73}, "ground_state": {"method": "r²SCAN", "program": "dft", "energy_above_hull_meV_per_atom": 169, "magnetic_order": "none"}, "notes_on_the_results": {"notes": ["With spin–orbit coupling the conduction bottom is at a point near k = (0.33, 0.33, 0.12), so the electrons' masses may differ from these."]}, "run_times": {"this_property": ["r²SCAN single point with band energies (18 atoms, 48 k-points, bands at 40 k-points): 20 s on 4 vCPUs (AMD EPYC).", "r²SCAN single point with band energies, 4 runs (18 atoms, 48 k-points): from 10 s (bands at 80 k-points) to 20 s (bands at 320 k-points) on 16 vCPUs (AMD EPYC), summing to 58 s.", "BoltzTraP2, band interpolation and Boltzmann transport (18 atoms, 4 bands, 229 irreducible k-points): 4 s on 4 vCPUs (Intel Xeon).", "Together these used 17 vCPU-minutes."]}}